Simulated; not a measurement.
{"formula": "LaGdO3", "space_group": "Pnma", "property": "refractive index and optical absorption", "method": {"name": "r²SCAN by independent particles, moved to HSE06's gap, without excitons, local fields, phonons or spin–orbit coupling", "program": "dft", "known_error": "We have no test on magnets, and in our tests on 54 other crystals with direct gaps over 1.2 eV, it missed the refractive index measured below the gap by 3% on average."}, "notes": ["In a magnet one shift for all transitions is crude, and those within an ion's own shell, which colour many such crystals, are missing. r²SCAN misplaces the f levels of La and Gd, so the transitions from or to them are unreliable.", "The onsets share the error of HSE06's gap. In our tests on 19 crystals other than halides to which it gave over 6 eV, HSE06 missed the measured gap, mostly an edge of absorption, by 0.65 eV on average, and was usually too narrow.", "The remaining notes are on the crystal's structure and ground state.", "The gap in r²SCAN is typically 20 to 30% too narrow, by our tests.", "r²SCAN can choose the wrong magnetic order, or give one to a crystal that really has none."], "caution": "The crystal's structure or ground state is in some doubt; see the notes after the results.", "values": {"refractive_index_at_long_wavelengths": 2.0, "electronic_permittivity": 4.0, "refractive_index_at_589_nm": 2.04, "refractive_index_at_589_nm_by_polarisation": {"along a": 2.04, "along b": 2.0, "along c": 2.06}, "birefringence_at_long_wavelengths": 0.054, "birefringence_at_589_nm": 0.057, "abbe_number": 42, "onset_of_direct_absorption_at_1_per_μm_eV": 6.19, "onset_above_band_gap_eV": 0.06, "onset_of_direct_absorption_at_10_per_μm_eV": 6.32, "direct_absorption_at_589_nm_per_μm": 0, "efficiency_of_an_ideal_solar_cell_0.5_μm_thick_by_direct_absorption_percent": 0.0}, "structure": {"cell": {"a": 6.151, "b": 8.641, "c": 5.938}, "sites": [["La", "4c", 0.0491, 0.25, 0.484], ["Gd", "4a", 0, 0, 0], ["O", "4c", 0.4336, 0.25, 0.6365], ["O", "8d", 0.1914, 0.5727, 0.6894]], "relaxed_in": "r²SCAN", "starting_structure": "a guess, made by putting other elements into another crystal's structure, and relaxing or resizing it with learned potentials"}, "ground_state": {"method": "r²SCAN", "program": "dft", "energy_above_hull_meV_per_atom": 36, "magnetic_order": "antiferromagnetic", "kind_of_order_is_decided_in_this_method": false}, "notes_on_the_results": {"notes": ["Every transition is moved up by 1.37 eV, which makes the least direct gap 6.13 eV, as in HSE06. That is also its band gap.", "The transition across r²SCAN's least direct gap, at Γ, is weak: its Kane energy 2|p|²/m is 0.37 eV, as a mean over polarisations (1.1 along a, 0.00 along b and 0.00 along c). The first transition at that point whose mean Kane energy is 1 eV or more lies 0.42 eV higher.", "Some polarisation reaches 1 per μm at 6.15 eV, and at 6.24 eV all of them do, a spread of 0.09 eV. By axis, it is first reached at 6.15 eV along a, 6.24 eV along b and 6.24 eV along c.", "Up to 13 eV, the mean ε₂, smoothed, has a peak of 6.2 at 8.8 eV.", "The remaining notes are on the crystal's structure and ground state.", "Another structure of this formula, one built by analogy with a form of GdErO₃, in space group C2, lies 19 meV per atom below the crystal.", "The magnetic order is undecided, since the lowest states are too close to rank with confidence.", "The gap depends on the order: in r²SCAN and on the same k-points, another state, with a net moment of 3.5 μB per formula unit, has a gap that is 0.27 eV narrower."]}, "run_times": {"this_property": ["HSE06 single point with band energies (20 atoms, 24 k-points, bands at 7 k-points, spin-polarised): 69 s on 16 vCPUs (AMD EPYC).", "r²SCAN single point with independent-particle optics, 2 runs (20 atoms, 144 k-points, spin-polarised): 93 s (1 k-point for the optics, 137 empty bands) and 23 min (162 empty bands) on 16 vCPUs (AMD EPYC).", "Together these used 7.0 vCPU-hours."]}}